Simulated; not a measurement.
{"formula": "Rb2Mg(SeO4)2·6H2O", "space_group": "P2_1/c", "property": "band gap under pressure", "method": {"name": "r²SCAN, from cells of slightly less and more volume with the shape and atoms relaxed, at 0 K", "program": "dft", "known_error": "In our tests of r²SCAN on nine mostly stiff crystals without moments, the gap's dE/d ln V was on average 1.0 eV from the measured one and its dE/dP 7 meV per GPa, though a soft crystal's error per GPa can be many times that."}, "notes": ["The remaining notes are on the crystal's structure and ground state.", "The gap in r²SCAN is typically 20 to 30% too narrow, by our tests."], "values": {"gap_slope_with_pressure_meV_per_GPa": 83.2, "gap_slope_with_log_volume_eV": -2.09, "least_direct_gap_slope_with_log_volume_eV": -2.22, "hydrostatic_bulk_modulus_GPa": 25.1}, "structure": {"cell": {"a": 6.347, "b": 12.575, "c": 9.351, "beta": 104.96}, "sites": [["Rb", "4e", 0.3382, 0.1559, 0.6321], ["Mg", "2a", 0, 0, 0], ["H", "4e", -0.0057, 0.184, 0.8534], ["H", "4e", 0.0738, 0.5949, 0.7664], ["H", "4e", 0.0926, 0.1256, 0.24], ["H", "4e", 0.3152, 0.0885, 0.209], ["H", "4e", 0.3295, 0.6383, 0.5259], ["H", "4e", 0.3375, 0.5574, 0.401], ["Se", "4e", 0.2722, 0.6374, 0.0956], ["O", "4e", 0.0195, 0.109, 0.8336], ["O", "4e", 0.0407, 0.6801, 0.1258], ["O", "4e", 0.1631, 0.1079, 0.1615], ["O", "4e", 0.2258, 0.5677, 0.9423], ["O", "4e", 0.2889, 0.5655, 0.4919], ["O", "4e", 0.403, 0.5607, 0.2335], ["O", "4e", 0.4312, 0.7396, 0.0868]], "relaxed_in": "r²SCAN", "starting_structure": "a calculated one from the Materials Project"}, "ground_state": {"method": "r²SCAN", "program": "dft", "energy_above_hull_meV_per_atom": 0, "band_gap_eV": 4.94, "magnetic_order": "none"}, "notes_on_the_results": {"notes": ["With 2% less and more volume (steps of 0.02 in ln V), and the shape and atoms relaxed, the pressure changes by +0.53 and −0.47 GPa, which is a bulk modulus of 25.1 GPa. Each 1% of volume changes a by 0.38%, b by 0.34% and c by 0.26%, and the angles too.", "The r²SCAN gap changes by +42 meV when squeezed and by −42 meV when stretched, so dE/d ln V is −2.09 eV and dE/dP is 83.2 meV per GPa.", "The least direct gap changes by +45 meV when squeezed and by −44 meV when stretched, so its dE/d ln V is −2.22 eV and its dE/dP is 88.4 meV per GPa."]}, "run_times": {"this_property": ["r²SCAN relaxation in a fixed cell, 9 runs (62 atoms, 63 k-points): from 38 s (2 steps) to 3.0 min (6 steps) on 16 vCPUs (Intel Xeon), summing to 13 min.", "r²SCAN single point with band energies, 3 runs (62 atoms, 12 k-points, bands at 34 k-points): 23 to 31 s each on 16 vCPUs (Intel Xeon), summing to 80 s.", "Together these used 3.8 vCPU-hours."]}}